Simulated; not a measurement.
{"formula": "CeCuIn", "space_group": "P-62m", "property": "orbital make-up of the electronic states", "method": {"name": "r²SCAN, with Löwdin's projections of the states", "program": "our DFT code", "known_error": "In our tests on 61 crystals, our DFT code and VASP agreed within 0.05 eV on a centre and 1 point on a share nine times in ten, but another choice of orbitals often changes a share by 10 to 60% of itself, and typically moves a centre by 0.1 eV, or by 0.3 for an early metal's d and 0.7 for a metal's p."}, "notes": ["Our DFT code projects the states on free atoms' orbitals, made orthogonal by Löwdin's method, and our own script averages over energy, so counts and shares are approximate.", "A shell's centre is the mean energy of the middle 80% of its filled states, over all its element's atoms, and its marks are the means around their 10% and 90% points. Its count includes its share of the bonds, so a formally empty shell has one too.", "Energies are from the Fermi level, and states are counted down to −12 eV, or −17 for Ce 5d, In 5s and In 5p. A shell may have gaps between its marks, so its centre is a mean and needn't be a level. Weight in a distant band can pull a mark far out, and the centre too.", "Densities of states are of both spins, and are converged to about 5%, except beside narrow peaks and in dips. Those at the Fermi level are averaged over about 0.1 eV, so beside a steep edge they take in its tail.", "The rest of the states lies in shells that aren't named, such as most elements' outer s, or in no orbital, as between the atoms. Most metals' empty p shells aren't projected on, so their neighbours' counts and shares take in part of that weight.", "The d shell of Ce is wide enough to take in part of the neighbours' states, so its weight in the filled states and at the Fermi level can be too high.", "These states are calculated without spin–orbit coupling, which would split Ce 4f and In 5p.", "The remaining notes are on the crystal's structure and ground state.", "r²SCAN leaves the 4f electron of trivalent Ce at the Fermi level, which can make an insulator a metal. A partly filled 4f shell has several states in r²SCAN, and a calculation can end in one that is up to 0.1 eV per atom above the lowest.", "r²SCAN can give a metal moments that are too large, or that the real one lacks, and can choose the wrong order."], "caution": "The crystal's structure or ground state is in some doubt; see the notes after the results.", "values": {"filled_shells": {"Ce 5d": {"electrons_per_atom": 2.3, "centre_eV": -2.0, "lower_mark_eV": -5.1, "upper_mark_eV": -0.3}, "Ce 4f": {"electrons_per_atom": 1.2, "centre_eV": -0.29, "lower_mark_eV": -1.3, "upper_mark_eV": -0.1}, "Cu 3d": {"electrons_per_atom": 9.7, "centre_eV": -3.22, "lower_mark_eV": -3.6, "upper_mark_eV": -2.8}, "In 5s": {"electrons_per_atom": 1.1, "centre_eV": -5.63, "lower_mark_eV": -7.8, "upper_mark_eV": -2.2}, "In 5p": {"electrons_per_atom": 2.3, "centre_eV": -2.18, "lower_mark_eV": -5.3, "upper_mark_eV": -0.4}}, "states_at_the_fermi_level_per_eV_per_atom": 0.74, "mean_states_per_eV_per_atom_in_ranges_from_the_fermi_level": {"−1.5 to 0 eV": 0.85, "−0.3 to 0 eV": 1.43, "0 to 0.3 eV": 0.55, "0 to 1.5 eV": 1.67}, "shares_at_the_fermi_level_percent": {"Ce 4f": 39, "Ce 5d": 34, "In 5p": 16, "Cu 3d": 3, "In 5s": 1, "the rest": 8}, "states_at_the_fermi_level_per_eV_per_atom_of_its_element": {"Ce 5d": 0.75, "Ce 4f": 0.86, "Cu 3d": 0.064, "In 5s": 0.018, "In 5p": 0.35}}, "structure": {"cell": {"a": 7.394, "c": 4.305}, "sites": [["Ce", "3f", 0.418, 0, 0], ["Cu", "1a", 0, 0, 0], ["Cu", "2d", "1/3", "2/3", 0.5], ["In", "3g", 0.7561, 0, 0.5]], "relaxed_in": "r²SCAN", "starting_structure": "a calculated one from the Materials Project"}, "ground_state": {"method": "r²SCAN", "program": "our DFT code", "energy_above_hull_meV_per_atom": 0, "magnetic_order": "antiferromagnetic"}, "notes_on_the_results": {"notes": ["Within 1.5 eV of the Fermi level the density of states, per eV and atom and averaged over about 0.1 eV, is highest (4.00) at the upper end of that range. Within 1.5 eV of the Fermi level it is lowest (0.46) at the lower end of that range.", "The remaining notes are on the crystal's structure and ground state.", "Learned potentials relaxed some other structures of this formula and put them higher, and DFT didn't calculate them, so one may still be lower.", "In its magnetic order, a distortion shifts atoms by up to 0.03 Å, which is averaged out in the structure that is given."]}, "run_times": {"this_property": ["Our DFT code, r²SCAN single point with density of states (18 atoms, 120 k-points, 675-point k-mesh for the density of states, spin-polarised): 16 min on 16 vCPUs (AMD EPYC)."]}}